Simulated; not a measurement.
{"formula": "KTl2Cl4", "space_group": "C2/m", "property": "Bader charges", "method": {"name": "r²SCAN+rVV10, with Bader's analysis of the density", "program": "our DFT code", "known_error": "In our tests on over 100 crystals, our DFT code's and VASP's mean charges of an element differed by 0.01 e in the median, and by about 0.3 e at most, in perchlorates, where our DFT code's match a calculation with all the electrons."}, "notes": ["Sites are numbered by element in the order of the structure's list, and are given only where an element's atoms differ by 0.05 e or more.", "A Bader charge is not an oxidation state: in a salt it's usually smaller, and in an alloy it also counts how the atoms share the space.", "Our own script averages the atoms' charges, and gives any maximum of the density on a bond between two like atoms of a non-metal or metalloid to those atoms.", "The values leave out spin–orbit coupling.", "The remaining notes are on the crystal's structure and ground state.", "The gap of a halide in r²SCAN+rVV10 is typically 25 to 35% too narrow, by our tests."], "values": {"mean_charges_e": {"K": 0.86, "Tl": 0.9, "Cl": -0.67}, "charges_of_unlike_sites_e": {"Tl1": 0.74, "Tl2": 1.4, "Tl3": 0.73, "Cl1": -0.63, "Cl2": -0.76, "Cl3": -0.64}, "mean_basin_volumes_Å3": {"K": 21.2, "Tl": 28.8, "Cl": 33.8}}, "structure": {"cell": {"a": 12.322, "b": 9.885, "c": 9.467, "beta": 129.09}, "sites": [["K", "4i", 0.3649, 0, 0.5786], ["Tl", "2a", 0, 0, 0], ["Tl", "2c", 0, 0, 0.5], ["Tl", "4e", 0.25, 0.25, 0], ["Cl", "4i", 0.2602, 0, 0.7945], ["Cl", "4i", 0.3192, 0, 0.2341], ["Cl", "8j", 0.0631, 0.1769, 0.3531]], "relaxed_in": "r²SCAN+rVV10", "starting_structure": "a calculated one from the Alexandria database"}, "ground_state": {"method": "r²SCAN+rVV10", "program": "our DFT code", "energy_above_hull_meV_per_atom": 67, "magnetic_order": "none"}, "notes_on_the_results": {"notes": ["The basins leave out 4% of the cell, where the density is under 0.001 electrons per bohr³."]}, "run_times": {"this_property": ["Our DFT code, r²SCAN+rVV10 single point with Bader charges (14 atoms, 100 k-points): 21 s on 16 vCPUs (Intel Xeon)."]}}